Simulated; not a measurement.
{"formula": "MgAl2O4", "space_group": "Fd-3m", "property": "a dopant's or impurity's charge states, levels and formation energy", "of": {"defect": "In on Mg's site"}, "series": ["Guests on Mg's site in MgAl2O4 (Fd-3m)", "In on Mg's site in different crystals"], "results": {"r²SCAN": {"method": {"name": "r²SCAN supercell at one k-point, searched from several starting structures in PBEsol, corrected for its size, and set against HSE06's band edges, with the energies of the states that are stable or nearly so from a larger supercell of 182 atoms", "program": "VASP 6.6.1 for the supercells and the alignment of the band edges, and our DFT code for the host's permittivities, gap in HSE06 and competing phases, with our own scripts for the search, the relaxations and the size correction", "known_error": "As it's run here, 16 levels of single donors were 0.12 eV from measured ones on average, or 39% of their mean depth. It gave no value for 4 more, which may be the harder ones. The tests of the method as it's run here weren't blind: the calculation, and our rules for which values count, were refined after results on those cases had been seen, though nothing was fitted to them. With earlier builds and no larger supercell, a blind test missed our pass mark on 20 donors, whose depths were 0.15 eV from measured ones on average (75% of the mean depth). Formation energies were checked only for 8 interstitial 3d metals in Si, and were 0.43 eV (16%) from measured ones on average, and mostly too low.", "formation_energies": "They are VASP's, all lowered by 0.13 eV, which is our DFT code's difference from it on single points at a charge of +1, each with its own elements. That is because VASP's PAW files here are lighter."}, "values": {"host_band_gap_in_HSE06_eV": 7.18, "stable_charges": [1, 0, -1], "transition_levels": [{"charges": "+1/0", "above_valence_band_eV": 5.88, "below_conduction_band_eV": 1.31}, {"charges": "0/-1", "above_valence_band_eV": 6.53, "below_conduction_band_eV": 0.65}], "formation_energy_with_fermi_level_at_valence_band_top_eV": {"+1": -3.27, "0": 2.61, "-1": 9.14}, "formation_energy_with_fermi_level_in_mid_gap_eV": 0.33, "growth_for_these_energies": {"favours_the_defect": "most", "chemical_potentials_from_elements_at_0_K_eV": {"In": 0.0, "Mg": -3.15}, "in_equilibrium_with": ["solid InO from Alexandria", "solid Al₂O₃ from the Materials Project"]}, "unpaired_electrons": {"+1": 0, "0": 1, "-1": 0}, "capture_of_a_carrier": {"charge_before": 0, "captures": "hole", "zero_phonon_line_eV": 5.88, "relaxation_energy_eV": 1.08, "mean_phonon_energy_meV": 90, "huang_rhys_factor": 12.0, "classical_barrier_to_nonradiative_capture_eV": 5.31, "emission_peak_if_radiative_eV": 4.79, "emission_width_at_300_K_eV": 0.76}}, "bader_charges": {"method": "Bader's partition of r²SCAN's density in our DFT code, on VASP's structures and spins, in units of e. They are usually much smaller than formal charges.", "by_the_cell's_charge": {"+1": {"guest": 1.93, "atom_that_it_replaces": 1.75, "nearest_neighbours": [{"element": "O", "count": 4, "mean_charge": -1.59, "in_the_perfect_crystal": -1.73}]}, "0": {"guest": 1.43, "atom_that_it_replaces": 1.75, "nearest_neighbours": [{"element": "O", "count": 4, "mean_charge": -1.65, "in_the_perfect_crystal": -1.73}]}, "−1": {"guest": 0.91, "atom_that_it_replaces": 1.75, "nearest_neighbours": [{"element": "O", "count": 4, "mean_charge": -1.7, "in_the_perfect_crystal": -1.73}]}}}, "second_code": {"method": "Our DFT code repeated the stable states in r²SCAN as single points on VASP's structures and spins, with its own PAW files and its own energies of the elements. It then searched each for a lower electronic state, with the spin free and the atoms held. The structures, the band edges, any change in a larger supercell and any hydrogen-like estimate are taken from the first calculation, so those aren't checked.", "levels_above_valence_band": {"(+1/0)": {"VASP_eV": 5.88, "dft_eV": 5.89, "difference_as_percent_of_the_gap": 0.1}, "(0/−1)": {"VASP_eV": 6.53, "dft_eV": 6.53, "difference_as_percent_of_the_gap": -0.1}}, "formation_energy_from_the_elements_in_mid_gap": {"VASP_eV": 3.6, "dft_eV": 3.47, "difference_as_percent": -3.7}, "search_by_charge": {"+1": "It found no state more than 0.05 eV lower.", "0": "It found no state more than 0.05 eV lower.", "−1": "It found no state more than 0.05 eV lower."}}, "g0w0": {"method": "Our DFT code ran G₀W₀ from r²SCAN, without spin–orbit coupling, on the host's own cell, with a k-mesh of 3×3×3, and on the defect's closed shells, with the supercell's 84 sites and one k-point. A closed shell's quasiparticle gives the level with the atoms held, and our own code corrects that for the cell's size, taking its charge as a point. VASP's energy of the relaxation that follows is added where an electron leaves, and subtracted where one arrives. A level that takes several electrons at once is the mean of its steps. These levels weren't converged in the cell's size or checked against measurements, and a d or f level can depend strongly on the functional from which G₀W₀ starts.", "host's_gap_eV": 8.76, "levels": {"(+1/0)": {"r²SCAN's_level_as_percent_of_HSE06's_gap": 82, "G₀W₀'s_level_above_its_valence_band_eV": 6.75, "as_percent_of_its_gap": 77, "steps": [{"from_charge": 1, "to_charge": 0, "G₀W₀'s_level_with_the_atoms_held_eV": 7.82, "r²SCAN's_relaxation_energy_eV": 1.0, "change_in_a_larger_supercell_eV": -0.07}]}, "(0/−1)": {"r²SCAN's_level_as_percent_of_HSE06's_gap": 91, "G₀W₀'s_level_above_its_valence_band_eV": 7.47, "as_percent_of_its_gap": 85, "steps": [{"from_charge": -1, "to_charge": 0, "G₀W₀'s_level_with_the_atoms_held_eV": 6.62, "r²SCAN's_relaxation_energy_eV": 0.97, "change_in_a_larger_supercell_eV": -0.11}]}}}}, "HSE06": {"method": {"name": "HSE06 supercell at one k-point, with the atoms relaxed from where r²SCAN left them after a search in PBEsol, and corrected for its size, with r²SCAN's changes of energy in a larger supercell of 182 atoms", "program": "Our DFT code, after the semilocal runs in VASP 6.6.1, with our own scripts for the search, the relaxations and the size correction", "known_error": "As it's run here, 19 levels of single donors were 0.10 eV from measured ones on average, or 32% of their mean depth. It gave no value for 1 more, which may be the harder ones. The tests of the method as it's run here weren't blind: the calculation, and our rules for which values count, were refined after results on those cases had been seen, though nothing was fitted to them. With an earlier build of VASP, no larger supercell and the atoms held, a blind test missed our pass mark on 20 donors, whose depths were 0.13 eV from measured ones on average (59% of the mean depth)."}, "values": {"host_band_gap_eV": 7.18, "stable_charges": [1, 0, -1], "transition_levels": [{"charges": "+1/0", "above_valence_band_eV": 5.86, "below_conduction_band_eV": 1.32}, {"charges": "0/-1", "above_valence_band_eV": 6.45, "below_conduction_band_eV": 0.74}], "capture_of_a_carrier": {"charge_before": 0, "captures": "hole", "zero_phonon_line_eV": 5.86, "relaxation_energy_eV": 1.15, "mean_phonon_energy_meV": 90, "huang_rhys_factor": 12.8, "classical_barrier_to_nonradiative_capture_eV": 4.82, "emission_peak_if_radiative_eV": 4.71, "emission_width_at_300_K_eV": 0.78}}}, "DD-RSH-CAM": {"method": {"name": "DD-RSH-CAM supercell at one k-point, with the atoms relaxed from where r²SCAN left them after a search in PBEsol, and corrected for its size, with r²SCAN's changes of energy in a larger supercell of 182 atoms", "program": "Our DFT code, after the semilocal runs in VASP 6.6.1, with our own scripts for the search, the relaxations and the size correction", "known_error": "As it's run here, 20 levels of single donors were 0.15 eV from measured ones on average, or 50% of their mean depth, and mostly too deep. The tests of the method as it's run here weren't blind: the calculation, and our rules for which values count, were refined after results on those cases had been seen, though nothing was fitted to them. With an earlier build of VASP, no larger supercell and the atoms held, a blind test missed our pass mark on 17 donors, whose depths were 0.19 eV from measured ones on average (79% of the mean depth)."}, "values": {"host_band_gap_eV": 9.23, "stable_charges": [1, 0, -1], "transition_levels": [{"charges": "+1/0", "above_valence_band_eV": 7.37, "below_conduction_band_eV": 1.86}, {"charges": "0/-1", "above_valence_band_eV": 7.92, "below_conduction_band_eV": 1.31}], "capture_of_a_carrier": {"charge_before": 0, "captures": "hole", "zero_phonon_line_eV": 7.37, "relaxation_energy_eV": 1.24, "mean_phonon_energy_meV": 91, "huang_rhys_factor": 13.6, "classical_barrier_to_nonradiative_capture_eV": 7.62, "emission_peak_if_radiative_eV": 6.14, "emission_width_at_300_K_eV": 0.81}}}}, "agreement": "The functionals r²SCAN, HSE06 and DD-RSH-CAM agree that this defect can turn positive (a donor level) or negative (an acceptor level), and that it is stable at a charge of +1, 0 and −1. A level counts here however deep it is, and needn't dope the crystal. Of the levels that can be compared, (0/−1) differs most: r²SCAN, HSE06 and DD-RSH-CAM put it 91%, 90% and 86% of the way up their gaps, and differ by 5% of the gap. These results aren't independent: the hybrids start from r²SCAN's structures and spins, or from each other's, and try no other charge, and r²SCAN takes HSE06's band edges.", "formation_energy_from_the_elements_in_mid_gap": {"about": "The guest comes from its element at 0 K, and any atom that it replaces returns to its own, so no compound limits their chemical potentials. The Fermi level is in the middle of HSE06's gap, and each method has its own lowest charge there. The elements have r²SCAN's structures and magnetic orders in each method, but for weak moments and moves worth under 0.05 eV, and any change that r²SCAN found in a larger supercell is added in each. Unless it's noted otherwise, the r²SCAN and rev-vdW-DF2 values are VASP's, shifted by our DFT code's difference from it on single points in r²SCAN. The HSE06 value comes from the same code and supercells as its levels, with no dispersion forces. The rev-vdW-DF2 value comes from single points in VASP on r²SCAN's structures and spins, at each charge within 0.5 eV of the lowest in r²SCAN. HSE06's and rev-vdW-DF2's formation energies haven't been checked against measurements.", "r²SCAN": {"program": "VASP, shifted towards our DFT code", "charge": 1, "energy_eV": 3.47}, "HSE06": {"program": "our DFT code", "charge": 1, "energy_eV": 3.6, "by_charge_with_fermi_level_at_valence_band_top_eV": {"+1": 0.01, "0": 5.87, "−1": 12.31}}, "rev-vdW-DF2": {"program": "VASP, shifted towards our DFT code", "charge": 1, "energy_eV": 3.72}, "agreement": {"on_the_sign": "they agree", "spread_eV": 0.25, "spread_as_percent_of_the_mean_size": 7}}, "explaining_quantities": {"about": "These are for the first supercell, and the charges that came out stable, except those whose energy is only an estimate. Each functional relaxes from the last one's structure, and stops once it's predicted to gain under 8 meV more (16 in r²SCAN, after its first step), so distances may be a few hundredths of an Å off its own minimum, or still the last one's. One k-point can split bonds that should be equal, by as much as 6% for a soft centre in a narrow gap, and so a splitting of that size doesn't show a real distortion. A guest's move off its site may be false too. Orbitals are Kohn–Sham ones at the supercell's one k-point, which misses the band edges, and count from that functional's own valence-band top with no correction for the cell's charge, so they aren't transition levels. The nearest atoms needn't all be bonded.", "host_band_edges_on_r²SCAN's_structure_with_the_mean_potentials_aligned": {"r²SCAN": {"valence_band_top_eV": 0.0, "conduction_band_bottom_eV": 6.2}, "HSE06": {"valence_band_top_eV": -0.86, "conduction_band_bottom_eV": 6.32}}, "host_static_permittivity_in_r²SCAN_principal_values": [8.0, 8.0, 8.0], "r²SCAN": {"moments_and_shares": "within VASP's atomic spheres", "nearest_atoms_of_the_replaced_atom_Å": {"O": [1.94, 1.94, 1.94, 1.94]}, "by_charge": {"+1": {"nearest_atoms_Å": {"O": [2.01, 2.01, 2.01, 2.01]}, "guest_off_its_site_Å": 0.0, "largest_move_of_a_host_atom_Å": 0.07, "the_cell's_moment_μB": 0, "highest_filled_orbital": {"eV": -0.05, "percent_on_the_guest": 0}, "lowest_empty_orbital": {"eV": 5.59, "percent_on_the_guest": 36}}, "0": {"nearest_atoms_Å": {"O": [2.08, 2.08, 2.09, 2.09]}, "guest_off_its_site_Å": 0.0, "largest_move_of_a_host_atom_Å": 0.15, "the_cell's_moment_μB": 1, "moment_on_the_guest_μB": 0.28, "highest_filled_orbital": {"eV": 5.05, "percent_on_the_guest": 40}, "lowest_empty_orbital": {"eV": 5.85, "percent_on_the_guest": 37}}, "-1": {"no_atom_moved_in_this_functional": true, "nearest_atoms_Å": {"O": [2.18, 2.18, 2.18, 2.18]}, "guest_off_its_site_Å": 0.01, "largest_move_of_a_host_atom_Å": 0.25, "the_cell's_moment_μB": 0, "highest_filled_orbital": {"eV": 5.36, "percent_on_the_guest": 41}, "lowest_empty_orbital": {"eV": 7.16, "percent_on_the_guest": 6}}}}, "HSE06": {"moments_and_shares": "Hirshfeld's and Voronoi's, in our DFT code", "nearest_atoms_of_the_replaced_atom_Å": {"O": [1.94, 1.94, 1.94, 1.94]}, "by_charge": {"+1": {"nearest_atoms_Å": {"O": [1.99, 1.99, 1.99, 1.99]}, "guest_off_its_site_Å": 0.0, "largest_move_of_a_host_atom_Å": 0.05, "the_cell's_moment_μB": 0, "highest_filled_orbital": {"eV": -0.07, "percent_on_the_guest": 0}, "lowest_empty_orbital": {"eV": 6.81, "percent_on_the_guest": 29}}, "0": {"nearest_atoms_Å": {"O": [2.09, 2.09, 2.09, 2.09]}, "guest_off_its_site_Å": 0.0, "largest_move_of_a_host_atom_Å": 0.15, "the_cell's_moment_μB": 1, "moment_on_the_guest_μB": 0.38, "highest_filled_orbital": {"eV": 5.48, "percent_on_the_guest": 36}, "lowest_empty_orbital": {"eV": 6.95, "percent_on_the_guest": 31}}, "-1": {"nearest_atoms_Å": {"O": [2.18, 2.18, 2.18, 2.19]}, "guest_off_its_site_Å": 0.01, "largest_move_of_a_host_atom_Å": 0.25, "the_cell's_moment_μB": 0, "highest_filled_orbital": {"eV": 5.7, "percent_on_the_guest": 38}, "lowest_empty_orbital": {"eV": 8.13, "percent_on_the_guest": 3}}}}, "DD-RSH-CAM": {"moments_and_shares": "Hirshfeld's and Voronoi's, in our DFT code", "nearest_atoms_of_the_replaced_atom_Å": {"O": [1.95, 1.95, 1.95, 1.95]}, "by_charge": {"+1": {"nearest_atoms_Å": {"O": [2.0, 2.0, 2.0, 2.0]}, "guest_off_its_site_Å": 0.0, "largest_move_of_a_host_atom_Å": 0.05, "the_cell's_moment_μB": 0, "highest_filled_orbital": {"eV": -0.06, "percent_on_the_guest": 0}, "lowest_empty_orbital": {"eV": 9.05, "percent_on_the_guest": 28}}, "0": {"nearest_atoms_Å": {"O": [2.09, 2.1, 2.1, 2.1]}, "guest_off_its_site_Å": 0.0, "largest_move_of_a_host_atom_Å": 0.15, "the_cell's_moment_μB": 1, "moment_on_the_guest_μB": 0.38, "highest_filled_orbital": {"eV": 6.17, "percent_on_the_guest": 39}, "lowest_empty_orbital": {"eV": 9.18, "percent_on_the_guest": 30}}, "-1": {"nearest_atoms_Å": {"O": [2.2, 2.2, 2.2, 2.2]}, "guest_off_its_site_Å": 0.01, "largest_move_of_a_host_atom_Å": 0.26, "the_cell's_moment_μB": 0, "highest_filled_orbital": {"eV": 6.36, "percent_on_the_guest": 41}, "lowest_empty_orbital": {"eV": 10.24, "percent_on_the_guest": 3}}}}}, "structure": {"host": {"relaxed_in": "r²SCAN", "relaxed_by": "our DFT code", "origin_choice": 2, "cell": {"a": 8.085}, "sites": [["Mg", "8a", 0.125, 0.125, 0.125], ["Al", "16d", 0.5, 0.5, 0.5], ["O", "32e", 0.2636, 0.2636, 0.2636]], "starting_structure": "a measured one from the Crystallography Open Database"}, "defect_in_r²SCAN": {"supercell_vectors_Å": [[-8.085, -4.042, 4.042], [-4.042, 4.042, 8.085], [-4.042, 8.085, -4.042]], "the_16_nearest_atoms_from_the_guest_by_charge_Å": {"+1": [["O", 1.16, 1.16, 1.16], ["O", -1.16, -1.16, 1.16], ["O", -1.16, 1.16, -1.16], ["O", 1.16, -1.16, -1.16], ["O", -0.89, 3.13, 0.9], ["O", 0.9, 3.13, -0.9], ["O", -0.89, 0.89, 3.13], ["O", -3.13, 0.89, 0.9], ["O", 3.13, 0.89, -0.89], ["O", 0.9, -3.13, 0.9], ["O", 0.9, 0.89, -3.13], ["O", -0.9, -3.13, -0.9], ["O", -3.13, -0.9, -0.9], ["O", -0.89, -0.9, -3.13], ["O", 0.9, -0.9, 3.13], ["O", 3.13, -0.9, 0.9]], "0": [["O", 1.2, 1.21, 1.2], ["O", -1.21, -1.2, 1.2], ["O", 1.2, -1.2, -1.21], ["O", -1.21, 1.21, -1.21], ["O", 0.89, -3.13, 0.89], ["O", -0.89, 0.89, 3.14], ["O", -0.9, -3.13, -0.9], ["O", 3.14, 0.89, -0.89], ["Al", -1.03, -3.06, 1.03], ["Al", 1.03, -3.06, -1.03], ["Al", 1.03, 1.03, 3.06], ["Al", 3.06, 1.03, 1.03], ["Al", -1.03, -1.03, 3.06], ["Al", 3.07, -1.03, -1.03], ["O", 0.9, -0.9, 3.15], ["O", 3.15, -0.9, 0.9]], "-1": [["O", 1.26, 1.26, 1.26], ["O", 1.27, -1.25, -1.26], ["O", -1.26, -1.25, 1.27], ["O", -1.26, 1.27, -1.26], ["O", -0.89, -3.14, -0.89], ["O", 0.9, -3.14, 0.89], ["O", -0.88, 0.88, 3.15], ["O", 3.15, 0.88, -0.88], ["Al", -1.03, -3.06, 1.04], ["Al", 1.04, -3.06, -1.03], ["Al", -3.07, 1.03, -1.03], ["Al", -1.02, 1.04, -3.07], ["Al", 3.07, 1.03, 1.04], ["Al", 1.04, 1.03, 3.07], ["Al", -1.03, -1.04, 3.08], ["Al", 3.08, -1.04, -1.03]]}}}, "notes": {"on all the methods": ["Charges from +1 to −1 were calculated, in a supercell of 84 atoms whose images lie 9.9 Å apart. There, at one mean-value k-point, away from Γ, VASP relaxed 21 defect structures with PBEsol, and then, with r²SCAN, the best at each charge that the defect held. A relaxation stops, often at its first step in the second functional, once it is predicted to gain under 4 meV more in the first or 8 meV in the second (16 after its first step), and that gain is counted. One that runs out of steps may have up to 50 meV left. The size correction (after Kumagai and Oba) uses a static permittivity of 8.0. Of the structures in PBEsol, 12 began from random distortions, at charges of +1, 0 and −1. Where PBEsol left other forms near the best there, the lowest few were relaxed in r²SCAN too. That stage found no clearly lower state that is counted.", "Only the nearest neighbours are listed, so longer bonds may be left out.", "Every value leaves out spin–orbit coupling, which in r²SCAN hardly changes the host's gap.", "The host was relaxed with its symmetry kept. On a coarser k-mesh that both codes took, VASP's gap with the supercell's PAW files differs from our DFT code's in HSE06 by −0.018 eV (−0.3%), and in DD-RSH-CAM by −0.079 eV (−0.9%). The conduction-band bottom is set by our DFT code's gap, so depths below it from VASP's cells would change by as much against VASP's own.", "DD-RSH-CAM's share of exact exchange comes from the electronic permittivity in r²SCAN, and wasn't made self-consistent. Fitted to the screening in the random-phase approximation on r²SCAN's bands, its inverse range is 1.50 Å⁻¹.", "The search can still miss a lower structure. In 91 settled defects of a random sample, twelve further random starting structures at each charge that they held lowered the least energy at some Fermi level by over 0.1 eV in 11, in r²SCAN's first supercell. The median of those falls was 0.4 eV (17% of the gap), and the largest 1.9 eV. Counting unstable charges too, 27 of 424 states fell by over 0.1 eV. This record's values include no such further random structures.", "To scale any error here, 0.1 eV is 1.4% of this crystal's gap in HSE06. The tests and other runs of ours that the methods' notes cite mostly used earlier builds of the programs."], "on r²SCAN": ["Aligned by the mean electrostatic potential, HSE06's valence-band top lies 0.86 eV below r²SCAN's, and its conduction-band bottom 0.11 eV above r²SCAN's, whose gap is 6.20 eV with the supercell's settings. Unless it is said below, a deep level stays put while those edges move, so its depth changes by that edge's shift.", "With r²SCAN, VASP also relaxed the states that are stable or nearly so in a larger supercell, of 182 atoms whose images lie 12.8 Å apart, and corrected them likewise. That changed their energies by +0.02 eV at +1, −0.05 eV at 0 and −0.16 eV at −1. The results include those changes, while the structures and the relaxation that follows a capture are the first cell's. Any other charge takes the change of the nearest one that was repeated. Counting from the valence-band top, the first cell alone gave (+1/0) at 5.95 eV; (0/−1) at 6.64 eV. A still larger cell might move (0/−1) by up to as much again, either way.", "At a charge of +1, it has 4 O at 2.01 Å, where Mg had 4 O at 1.94 Å. At a charge of 0, with one unpaired electron and 38% of the atoms' spin on one In, it has 4 O at 2.09 Å, where Mg had 4 O at 1.94 Å. At a charge of −1, it has 4 O at 2.18 Å, where Mg had 4 O at 1.94 Å.", "At a charge of 0 the defect can capture a hole from the valence-band top, which frees 5.88 eV. The atoms then move, by 1.0 amu^½ Å in mass-weighted distance, and give 1.08 eV to phonons, so the emission peaks at 4.79 eV. Of that relaxation, 0.47 eV is the correction for the cell's size, mostly for the ions' polarisation beyond it. The motion and its forces are only those within the cell. By the forces that set off that motion, the phonons' mean energy is 90 meV, and so the Huang–Rhys factor is 12. That makes the band 0.74 eV wide at half its height in the cold, and 0.76 eV at 300 K. The two states' parabolas cross 5.3 eV up, which is the classical barrier to capture without light. Any error in HSE06's gap passes into these energies. Stiff modes rule the phonons' mean energy, so the Huang–Rhys factor is a lower bound. The hole is taken from its band's edge, though by this method it first traps itself in this crystal, by 0.67 eV, which would lower the zero-phonon line by as much. In our tests of an earlier version of this method in GaN, emission peaks were 0.15 to 0.9 eV too low, or 4 to 26% of its gap.", "O₂ is taken as no richer than at 1000 K and 1 bar, and all else is at 0 K. With the Fermi level less than 3.27 eV above the valence-band top its energy is below zero, so it would form until it had pushed the Fermi level back.", "HSE06 often makes so wide a gap too narrow, by a few tenths of an eV or, in the widest, by over 2 eV, so levels may lie further from one edge or both than is given, and one just inside the true gap may be missed. The edges' error also passes into the formation energies of charged states, and of those with a shallow or localised carrier.", "The chemical potentials rest on energies at 0 K in r²SCAN, by our DFT code, of the elements, the host and any competing phases, each relaxed within its symmetry and searched for lower magnetic states in small cells. Those phases were picked from lists of known and predicted crystals by earlier calculations and learned potentials' estimates, so one may have been missed. Unmeasured cells that seem to be only the host with a little of the guest weren't counted.", "The formation energy depends only on the difference between the two chemical potentials, and other pairs may give the same.", "The potentials depend on a compound of which our lists have no measured structure. If it isn't really so stable, the defect would usually cost less."], "on HSE06": ["Our DFT code then relaxed the perfect cell and three of the defect's structures in HSE06, on the same lattice. The perfect cell's atoms hardly moved. The valence-band top and the gap of 7.18 eV are HSE06's by our DFT code for the crystal's own cell, whose atoms were relaxed likewise, but on a k-mesh and with its symmetry kept. That hardly changed the gap.", "At each structure's end our DFT code searched for a lower electronic state, with the net spin free. The atoms were held in that search, so it can miss a state that is lower only once they have moved. For the states that count it found none more than 0.03 eV lower.", "With r²SCAN, VASP also relaxed the states that are stable or nearly so in a larger supercell, of 182 atoms whose images lie 12.8 Å apart, and corrected them likewise. That changed their energies by +0.02 eV at +1, −0.05 eV at 0 and −0.16 eV at −1. HSE06 wasn't run in that cell, and its energies at those charges are given the same changes. A still larger cell might move a level by up to as much again, either way. Any other charge takes the change of the nearest one that was repeated.", "As the Fermi level rises through the gap, the defect's charge goes from +1 to 0, then −1. (+1/0) lies 5.86 eV above the valence-band top and 1.32 eV below the conduction-band bottom. (0/−1) lies 6.45 eV above the valence-band top and 0.74 eV below the conduction-band bottom.", "Counting from the valence-band top, the study from r²SCAN's energies, in the same gap, has (+1/0) at 5.88 eV; (0/−1) at 6.53 eV.", "At a charge of +1, it has 4 O at 1.99 Å, where Mg had 4 O at 1.94 Å. At a charge of 0, with one unpaired electron and 38% of the atoms' spin on one In, it has 4 O at 2.09 Å, where Mg had 4 O at 1.94 Å. At a charge of −1, it has 4 O at 2.18 Å, where Mg had 4 O at 1.94 Å.", "The defect's own relaxation in HSE06 gained 0.00 eV at +1, 0.01 eV at 0 and 0.01 eV at −1.", "At a charge of 0 the defect can capture a hole from the valence-band top, which frees 5.86 eV. The atoms then move, by 1.1 amu^½ Å in mass-weighted distance, and give 1.15 eV to phonons, so the emission peaks at 4.71 eV. Of that relaxation, 0.46 eV is the correction for the cell's size, mostly for the ions' polarisation beyond it. The motion and its forces are only those within the cell. By the forces that set off that motion, the phonons' mean energy is 90 meV, and so the Huang–Rhys factor is 13. That makes the band 0.76 eV wide at half its height in the cold, and 0.78 eV at 300 K. The two states' parabolas cross 4.8 eV up, which is the classical barrier to capture without light. Any error in HSE06's gap passes into these energies. Stiff modes rule the phonons' mean energy, so the Huang–Rhys factor is a lower bound. This hybrid's light, as it's calculated here, wasn't checked against measurement.", "HSE06 often makes so wide a gap too narrow, by a few tenths of an eV or, in the widest, by over 2 eV, so levels may lie further from one edge or both than is given, and one just inside the true gap may be missed."], "on DD-RSH-CAM": ["Our DFT code then relaxed the perfect cell and three of the defect's structures in DD-RSH-CAM, on the same lattice. The perfect cell's atoms moved by up to 0.01 Å, which gained 0.05 eV, and the defect's structures were given the same moves beforehand. The valence-band top and the gap of 9.24 eV are DD-RSH-CAM's by our DFT code for the crystal's own cell, whose atoms were relaxed likewise, but on a k-mesh and with its symmetry kept. That narrowed the gap by 0.02 eV. DD-RSH-CAM's share of exact exchange falls from 100% at short range to 34% at long range, which is the inverse of the crystal's electronic permittivity, and is half way between at 0.3 Å.", "At each structure's end our DFT code searched for a lower electronic state, with the net spin free. The atoms were held in that search, so it can miss a state that is lower only once they have moved. For the states that count it found none more than 0.03 eV lower.", "With r²SCAN, VASP also relaxed the states that are stable or nearly so in a larger supercell, of 182 atoms whose images lie 12.8 Å apart, and corrected them likewise. That changed their energies by +0.02 eV at +1, −0.05 eV at 0 and −0.16 eV at −1. DD-RSH-CAM wasn't run in that cell, and its energies at those charges are given the same changes. A still larger cell might move a level by up to as much again, either way. Any other charge takes the change of the nearest one that was repeated.", "As the Fermi level rises through the gap, the defect's charge goes from +1 to 0, then −1. (+1/0) lies 7.37 eV above the valence-band top and 1.86 eV below the conduction-band bottom. (0/−1) lies 7.92 eV above the valence-band top and 1.31 eV below the conduction-band bottom.", "Counting from the valence-band top, the study from r²SCAN's energies, in HSE06's gap of 7.2 eV, has (+1/0) at 5.88 eV; (0/−1) at 6.53 eV. That puts (+1/0) 1.31 eV and (0/−1) 0.65 eV below HSE06's conduction-band bottom.", "At a charge of +1, it has 4 O at 2.00 Å, where Mg had 4 O at 1.95 Å. At a charge of 0, with one unpaired electron and 38% of the atoms' spin on one In, it has 4 O at 2.10 Å, where Mg had 4 O at 1.95 Å. At a charge of −1, it has 4 O at 2.20 Å, where Mg had 4 O at 1.95 Å.", "The defect's own relaxation in DD-RSH-CAM gained 0.01 eV at +1, 0.00 eV at 0 and 0.01 eV at −1.", "At a charge of 0 the defect can capture a hole from the valence-band top, which frees 7.37 eV. The atoms then move, by 1.1 amu^½ Å in mass-weighted distance, and give 1.24 eV to phonons, so the emission peaks at 6.14 eV. Of that relaxation, 0.48 eV is the correction for the cell's size, mostly for the ions' polarisation beyond it. The motion and its forces are only those within the cell. By the forces that set off that motion, the phonons' mean energy is 91 meV, and so the Huang–Rhys factor is 14. That makes the band 0.79 eV wide at half its height in the cold, and 0.81 eV at 300 K. The two states' parabolas cross 7.6 eV up, which is the classical barrier to capture without light. Any error in DD-RSH-CAM's gap passes into these energies. Stiff modes rule the phonons' mean energy, so the Huang–Rhys factor is a lower bound. This hybrid's light, as it's calculated here, wasn't checked against measurement.", "In our tests on oxides of Zn, Cd or main-group metals, DD-RSH-CAM's gap was usually wider than the measured one, in nine of them by 0.7 eV on average. So this gap may be too wide, and levels may lie nearer one edge or both than is given."]}, "run_times": ["HSE06 single point, with a search for lower states, in our DFT code, 2 runs (84 atoms): 163 to 382 s each on 8 vCPUs (AMD EPYC, Intel Xeon).", "HSE06 relaxation, with a search for lower states, in our DFT code, 4 runs (84 atoms): 75 to 596 s each on 8 vCPUs (AMD EPYC).", "HSE06 band edges of the host in our DFT code (14 atoms): 12 s on 16 vCPUs (AMD EPYC).", "HSE06 relaxation of the host's own cell in our DFT code (14 atoms): 20 s on 8 vCPUs (AMD EPYC).", "HSE06 band edges of the host in our DFT code (14 atoms): 80 s on 8 vCPUs (Intel Xeon).", "DD-RSH-CAM single point, with a search for lower states, in our DFT code, 2 runs (84 atoms): 335 to 494 s each on 8 vCPUs (AMD EPYC, Intel Xeon).", "DD-RSH-CAM relaxation, with a search for lower states, in our DFT code, 4 runs (84 atoms): 305 to 983 s each on 8 vCPUs (AMD EPYC).", "DD-RSH-CAM band edges of the host in our DFT code (14 atoms): 18 s on 16 vCPUs (AMD EPYC).", "DD-RSH-CAM relaxation of the host's own cell in our DFT code (14 atoms): 108 s on 8 vCPUs (Intel Xeon).", "DD-RSH-CAM band edges of the host in our DFT code (14 atoms): 52 s on 8 vCPUs (AMD EPYC).", "HSE06 single point of a reference in our DFT code, 2 runs (1 to 2 atoms): 24 to 26 s each on 8 vCPUs (AMD EPYC).", "r²SCAN single point, with a search for lower states, in our DFT code, 4 runs (84 atoms): 32 to 108 s each on 8 vCPUs (AMD EPYC, Intel Xeon).", "r²SCAN single point of a reference in our DFT code, 2 runs (1 to 2 atoms): 4 s each on 8 vCPUs (AMD EPYC).", "G₀W₀ of the host in our DFT code (14 atoms): 7 s on 16 vCPUs (AMD EPYC).", "G₀W₀ of a doped supercell in our DFT code, 2 runs (84 atoms): 280 to 492 s each on 16 vCPUs (Intel Xeon)."]}